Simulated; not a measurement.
{"formula": "Cd7ZnTe8", "space_group": "F-43m", "property": "a calculation that gave no result", "of": {"calculation": "a search for hops corrected by DFT", "settings": {"ion": "Zn", "by": "interstitial", "directions": 1}}, "method": {"name": "a search for hops corrected by DFT, for the crystal as relaxed in r²SCAN+rVV10", "program": "UPET 0.3.1, and the DFT code"}, "notes": ["The remaining notes are on the crystal's structure and ground state.", "Without spin–orbit coupling, a narrow gap in r²SCAN+rVV10 of a compound of Sb, Te, Hg or Tl can be too wide as well as too narrow.", "With spin–orbit coupling a gap in r²SCAN+rVV10 is usually too narrow, so it needn't be nearer the real one than the gap without."], "caution": "The crystal's structure or ground state is in some doubt; see the notes after the results.", "structure": {"cell": {"a": 12.924}, "sites": [["Cd", "4a", 0, 0, 0], ["Cd", "24g", 0.0015, 0.25, 0.25], ["Zn", "4b", 0.5, 0.5, 0.5], ["Te", "16e", 0.3804, 0.3804, 0.3804], ["Te", "16e", 0.8749, 0.8749, 0.8749]], "relaxed_in": "r²SCAN+rVV10", "starting_structure": "an ordered model of a disordered alloy, made by putting other elements into a structure from the Materials Project or the Crystallography Open Database and relaxing it with the learned potential PET-OMat"}, "ground_state": {"method": "r²SCAN+rVV10", "program": "dft", "energy_above_hull_meV_per_atom": 7, "magnetic_order": "none"}, "notes_on_the_results": {"notes": ["No barrier is given for interstitial Zn, since DFT moves the saddle's atoms so far from the learned potential's places that it may be another one. The search ran in the learned potential PET-MAD, in a supercell of 64 atoms that repeats every 12.9 Å, with the crystal's lattice held. The interstitial is made by adding Zn²⁺, against a uniform background charge. As the potential relaxes it in this supercell, without DFT, the interstitial can rest in several forms. Form A is at (0.25, 0.25, 0.75), with 4 Te at 2.75 Å and 6 Cd at 3.41 Å. Form B, which is 0.07 eV higher, is at (0.00, 0.25, 0.50), with 4 Te at 2.74 Å and 5 Cd at 3.38 Å. Form C, which is 0.29 eV higher, is at (0.25, 0.25, 0.25), with 4 Te at 2.90 Å and 6 Cd at 3.32 Å. Form D, which is 0.29 eV higher, is at (0.12, 0.38, 0.38), with 4 Cd at 2.83 to 2.92 Å and 6 Te at 3.12 to 3.52 Å. In r²SCAN+rVV10, form A is the lowest, and form B is 0.08 eV higher. Energies are counted from the interstitial's lowest form, and the potential's values, in the same supercell, are in brackets. Those, and the lengths of the hops, come from structures that the potential relaxed and DFT didn't. The interstitial's hops calculated in r²SCAN+rVV10 are one from form C to form D, of 2.95 Å along ⟨111⟩, with its saddle at 0.94 eV (0.61); one from form B to form D, of 2.71 Å along ⟨111⟩, at 0.96 eV (0.59). DFT's steps broke off before they had settled the saddle at 0.96 eV, so that energy is only the last step's, and is no result. For the lowest interstitial, DFT's energy is that of a structure which the potential relaxed and DFT didn't. The potential's own energies, on structures that it relaxed and DFT didn't, give 0.61 eV in this supercell. Taken as they stand, DFT's give a path in all three directions at 0.96 eV. That figure comes from a run that broke down, so it is no result. The potential's own figures are also in doubt, since the interstitial's forms shift against each other by 0.22 eV between supercells of 64 and 256 atoms. Within one search, any second potential only recalculates the energies, with no atom moved, and its figures aren't given here.", "The remaining notes are on the crystal's structure and ground state.", "The ground state's band edges weren't searched for again with spin–orbit coupling, so its gap with that may be too wide."]}, "run_times": {"this_calculation": ["The learned potential PET-MAD, relaxations and nudged elastic bands for an interstitial's hops (65 atoms, at least 2 paths, minima and saddles relaxed again with 257 atoms): 3.0 min on 16 vCPUs (Intel Xeon).", "The learned potential PET-MAD, finite-difference Hessian to precondition DFT's steps, 4 runs (65 atoms): 35 to 37 s each on 4 vCPUs (Intel Xeon), summing to 2.4 min.", "r²SCAN+rVV10 single point, 25 runs (65 atoms, 1 k-point, charged cell): 14 to 23 s each on 16 vCPUs (AMD EPYC), summing to 7.8 min.", "Together these used 3.0 vCPU-hours."]}}